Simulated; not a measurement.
{"formula": "HfTi2Al3", "space_group": "Cmmm", "property": "plasma frequency and Fermi velocity", "method": {"name": "r²SCAN", "program": "The DFT code and BoltzTraP2 26.3.1", "known_error": "In our tests on 28 metals, its plasma frequencies missed the measured ones by 13% in the median and were mostly too high, most of all in the magnets Fe and FeSn, at 1.7 and 2.6 times the measured."}, "notes": ["BoltzTraP2 interpolated the bands from 3162 irreducible k-points. The sums over the Fermi surface are at 300 K, without spin–orbit coupling. The plasma frequency is Drude's, unscreened. All electrons are taken to have one mean free path λ, which isn't calculated. Correlations that make electrons heavier are left out.", "These are the figures of the magnetic order that is given, and can change much with that order."], "caution": "The crystal's structure or ground state is in some doubt; see the notes after the results.", "structure": {"cell": {"a": 4.064, "b": 12.174, "c": 4.116}, "sites": [["Hf", "2a", 0, 0, 0], ["Ti", "4i", 0, 0.3281, 0], ["Al", "2c", 0.5, 0, 0.5], ["Al", "4j", 0, 0.1689, 0.5]], "relaxed_in": "r²SCAN", "starting_structure": "a calculated one from the Alexandria database"}, "values": {"plasma_frequency_eV": 3.92, "rms_fermi_velocity_1e5_m_per_s": 4.12, "resistivity_times_mean_free_path_1e-16_ohm_m2": 14.0, "lowest_plasma_frequency_eV": 3.16, "highest_plasma_frequency_eV": 4.35, "resistivity_times_mean_free_path_along_best_axis_1e-16_ohm_m2": 11.0, "resistivity_times_mean_free_path_along_worst_axis_1e-16_ohm_m2": 22.9}, "ground_state": {"method": "r²SCAN", "program": "dft", "energy_above_hull_meV_per_atom": 38, "magnetic_order": "antiferromagnetic"}, "notes_on_the_results": {"notes": ["The plasma frequency is 4.35 eV along c, 4.16 along a and 3.16 along b, with a root mean square of 3.92. On their own k-mesh, these sums have 0.59 states per eV and atom at the Fermi level.", "The resistivity times λ is 11.0 × 10⁻¹⁶ Ω m² along c, 12.6 along a and 22.9 along b, with a harmonic mean of 14.0.", "The remaining notes are on the crystal's structure and ground state.", "DFT often gives a metal weak moments that the real one lacks, so this one's may not be real."]}, "run_times": {"this_property": ["r²SCAN single point with band energies, 13 runs (12 atoms, 432 k-points, spin-polarised): from 18 s (bands at 80 k-points) to 49 s (bands at 790 k-points) on 16 vCPUs (AMD EPYC), summing to 8.3 min.", "BoltzTraP2, band interpolation and Boltzmann transport, 5 runs (12 atoms, 22 bands): from 6 s (80 irreducible k-points) to 78 s (3,162 irreducible k-points) on 4 vCPUs (Intel Xeon), summing to 2.0 min.", "Together these used 2.4 vCPU-hours."]}}